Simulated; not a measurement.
{"formula": "EuFe4Cm3O12", "space_group": "Pm", "property": "effective masses", "method": {"name": "r²SCAN+U without spin–orbit coupling or phonons, as the bare bands' conductivity masses, averaged over each edge's carriers at 300 K", "program": "The DFT code and BoltzTraP2 26.3.1"}, "notes": ["A carrier's mass is the harmonic mean over directions.", "The distance to the next band is the least at one k-point, among the states within 0.1 eV of the edge.", "A density-of-states mass is that of one band with both spins which would hold as many carriers.", "The moments are held in their order, which a real crystal may have lost at 300 K. Another order, even of nearly the same energy, can halve or double a heavy mass.", "Values are capped at 50 mₑ. A heavier mass is only rough, and the interpolation's noise can make it far too light.", "These masses can depend strongly on the U, and with the same U two codes differed by a quarter in one of our tests. Real carriers in such a crystal may hop as small polarons, which are left out.", "In reality an actinide's 5f bands are much changed by spin–orbit coupling and by correlation, which are left out, so the figures for any edge that is made of them are only a rough guide.", "Coordinates of k are in the reciprocal axes of the conventional cell.", "The remaining notes are on the crystal's structure and ground state.", "Nearly all the compounds of Cm from which the hull is built are copies of like elements' compounds, so a missing competing phase is likelier than usual.", "r²SCAN puts Eu's filled 4f levels too high, which narrows the gap of a compound of divalent Eu or closes it, and its volume can be 5% too small. It also binds trivalent Eu too weakly, by about 0.6 eV for each Eu atom beyond its usual error, in our test against measurement.", "Beside the open 4f shell of trivalent Ce, Eu or Yb, the gap in r²SCAN+U usually opens at the 4f levels, and was 4 to 8 times too narrow in our tests on five oxides.", "With spin–orbit coupling a gap in r²SCAN+U is usually too narrow, so it needn't be nearer the real one than the gap without.", "r²SCAN+U can choose the wrong magnetic order, or give one to a crystal that really has none."], "caution": "Some of these results are doubtful; see the notes after them.", "structure": {"cell": {"a": 5.416, "b": 7.75, "c": 5.618, "beta": 90.19}, "sites": [["Eu", "1a", 0.0046, 0, -0.0043], ["Fe", "2c", 0.0131, 0.2491, 0.4407], ["Fe", "2c", 0.5149, 0.2495, 0.9423], ["Cm", "1a", 0.5281, 0, 0.4989], ["Cm", "1b", 0.0286, 0.5, 0.884], ["Cm", "1b", 0.4993, 0.5, 0.3848], ["O", "1a", 0.1078, 0, 0.4121], ["O", "1a", 0.4179, 0, 0.9126], ["O", "1b", 0.6081, 0.5, 0.9695], ["O", "1b", 0.9191, 0.5, 0.4696], ["O", "2c", 0.214, 0.2982, 0.1432], ["O", "2c", 0.312, 0.2996, 0.6443], ["O", "2c", 0.7131, 0.2008, 0.2407], ["O", "2c", 0.8132, 0.1995, 0.7409]], "relaxed_in": "r²SCAN+U (U = 2.5 eV on Fe)", "starting_structure": "a guess, made by putting other elements into another crystal's structure, with its cell estimated from like compounds, by learned potentials and a fit to DFT's volumes"}, "values": {"electron_mass_mₑ": 19, "electron_masses_by_direction_mₑ": {"at 7° from the normal to the ab plane": 11, "at 7° from a": 18, "along b": "over 50"}, "electron_density_of_states_mass_mₑ": 7.8, "effective_density_of_conduction_states_at_300_K_per_cm3": 5.5e+20, "conduction_bottom_at": "zone-boundary point k = (0.5, 0.5, −0.5)", "distance_to_the_next_conduction_band_of_its_spin_eV": 2.28, "distance_to_the_conduction_bottom_of_the_other_spin_eV": 2.35, "hole_mass_mₑ": 6.1, "hole_masses_by_direction_mₑ": {"along b": 4.5, "at 12° from the normal to the bc plane": 6.9, "at 12° from c": 7.9}, "hole_density_of_states_mass_mₑ": 7.5, "effective_density_of_valence_states_at_300_K_per_cm3": 5.1e+20, "valence_top_at": "near k = (0.11, 0.43, 0.48)", "distance_to_the_next_valence_band_of_its_spin_eV": 0.0, "distance_to_the_valence_top_of_the_other_spin_eV": 0.06}, "ground_state": {"method": "r²SCAN+U", "program": "dft", "energy_above_hull_meV_per_atom": 0, "magnetic_order": "ferrimagnetic"}, "notes_on_the_results": {"notes": ["Spin–orbit coupling, which is left out, takes much of r²SCAN+U's gap, so the real masses may be far from these, and even several times lighter.", "Electrons, whose edge lies at the zone-boundary point k = (0.5, 0.5, −0.5): 10.8 mₑ at 7° from the normal to the ab plane, 17.7 at 7° from a and 120 along b, with a harmonic mean of 19.0. Their density-of-states mass, that of one band with both spins which would hold as many carriers as all their valleys do, is 7.85 mₑ. At the edge's own wavevector, the next band of its spin lies 2.52 eV higher. Among the states within 0.1 eV of the edge, that vertical distance falls to about 2.28 eV. The other spin's edge lies about 2.35 eV higher.", "HSE06 puts the conduction bottom at zone-boundary point k = (0.5, 0, −0.5), so the electrons' masses may differ from these.", "HSE06 puts the valence top at zone-boundary point k = (0.5, 0.5, 0), so the holes' masses may differ from these.", "The gap of these bands, 0.21 eV, is well under HSE06's, 2.36, so their edges may be other states than the real ones, or have other shapes.", "The real crystal may be a metal, without these band edges.", "The remaining notes are on the crystal's structure and ground state.", "Its Eu has a moment of about 6 μB, which marks it as trivalent, or nearly so. The real trivalent ion has no moment in its ground state, since its orbital moment, which is left out here, cancels its spin. r²SCAN+U also puts its one empty majority-spin 4f level at or just above the Fermi level, which closes any real gap or makes it far too narrow."], "on_the_method": {"known_error": "We have no test on magnets or on bands as narrow as its electrons' and holes', whose masses depend strongly on the functional and the U, and whose real carriers often hop as small polarons."}}, "run_times": {"this_property": ["r²SCAN+U single point with band energies, 6 runs (20 atoms, 168 k-points, spin-polarised): from 2.9 min (bands at 1 k-point) to 32 min (bands at 292 k-points) on 16 vCPUs, summing to 71 min.", "BoltzTraP2, band interpolation and Boltzmann transport (20 atoms, 16 bands, 640 irreducible k-points): 14 s on 4 vCPUs (AMD EPYC).", "Together these used 19 vCPU-hours."]}}